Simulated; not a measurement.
{"material": "amorphous SiO₂/largely crystalline HfO₂ with an oxide layer of 50% C and 50% Gd", "family": "dipole layers between amorphous silica and largely crystalline hafnia", "design": {"dopant": "Gd", "codopant": "C", "share": 50}, "added_cations_1e14_per_cm2": {"C": 3.63, "Gd": 3.63}, "method": "Learned potentials made this structure. NEP89 quenched the two films, and PET-MAD relaxed them, and then, with every mass set to 25 u, melted the middle of the stack at 5000 K, held it at 3200 K for 4.5 ps, cooled it to 1400 K in 9 ps and then to 100 K, and relaxed it. r²SCAN in VASP at 420 eV (PAW, Γ point, dipole correction) then relaxed it for up to 12 steps, towards 0.12 eV/Å. Atoms tagged 0 stayed where the potentials put them, and those tagged 2 moved as one body. A threshold shift is the vacuum step of a blank, which is the same stack with a layer of HfO₂, less this stack's. The learned potential is poor for open 4f shells, so it melted Y in place of Gd, and only the DFT relaxation tells the two apart. There Gd is trivalent, with its 4f electrons held in the core, so their levels are left out of the gap. In trials with C alone, no chain of bonds joined the silica to the hafnia in 12 of 16 cells. The shift of such a cell is that of two separate faces with the oxide between them, and not of a bonded gate stack. About half of the carbon was free CO₂. Our DFT code has no PAW file of Eu, Gd or Yb with 4f in the core, so VASP calculated these cells. The undoped ones are our DFT code's.", "check_against_measurements": "This method missed its check: for six elements, differences between mean shifts were 0.32 V off, where 0.25 was allowed and predicting no change gives 0.44. That supports a large change's direction, and not its size. The other quantities are unchecked. No measured shift was compared for C. Measured with Gd alone, in other stacks: about −0.35 V from a cap of unknown dose, though +0.11 V without the gate's silicon overlayer (Caraveo-Frescas et al., Applied Physics Letters, 2012).", "limits": "There is no silicon channel, gate metal or fixed charge, and the layer was put at the interface by hand. The potentials have no explicit long-range electrostatics. PET-MAD's energies favour large dipoles more than r²SCAN's do, so it probably exaggerates differences between layers. The slab's free faces can set its gap. The melt's height is fixed by an assumed volume for each oxide, which the added thickness mostly repeats.", "note": "This is one small glass. Its step scatters from glass to glass by 0.6 to 1.2 V, depending on the layer, so only the mean of many is a prediction. A state's shares are of its weight inside VASP's PAW spheres, and another division would give other shares.", "zero_of_the_shifts": "The blank only adds HfO₂ to HfO₂, which should shift nothing, yet its vacuum step lies 0.26 ± 0.05 V from that of the stack with no layer, for an unknown cause. So the zero of these shifts is unsure by about that much, and those from the blank were mostly more negative than the measured ones.", "threshold_shift_of_all_cells_V": {"mean": -0.53, "standard_error": 0.09, "cells": 125, "mean_from_the_stack_with_no_layer": -0.276}, "r2SCAN": {"vacuum_step_hafnia_less_silica_eV": -0.225, "slab_gap_eV": 4.205, "highest_filled_state_shares": {"Si": 0.0, "O": 0.94, "Hf": 0.06, "Gd": 0.0, "C": 0.0}, "lowest_empty_state_shares": {"Si": 0.0, "O": 0.13, "Hf": 0.84, "Gd": 0.03, "C": 0.0}, "threshold_shift_V": -1.693, "largest_force_left_eV_per_angstrom": 0.206, "dopants": {"C": {"effective_coordination_number": 2.65, "oxygen_bond_angstrom": 1.256, "share_of_its_oxygens_on_Si": 0.0, "share_of_its_oxygens_on_Hf": 0.64}, "Gd": {"effective_coordination_number": 4.84, "oxygen_bond_angstrom": 2.27, "share_of_its_oxygens_on_Si": 0.19, "share_of_its_oxygens_on_Hf": 0.71}}, "Si_O_Si_bridges": 47, "oxygens_on_one_Si": 2, "O_O_bonds": 0}, "structure_from_the_learned_potentials": {"cell_angstrom": [10.5, 10.5, 30.0], "elements": "Si Si O O Si O Si O O O O O Si O O O Si O O O O Si O O Si O O O O O Si O O O O O O Si O O Si O O O Si O O O O O O Si O Si O O O Si O Si Si O Si Si Si Si Si O Si O Si O O O O Hf O Hf O O Hf O O Hf Hf Hf O Hf Hf O Hf O O O O O O O O Hf Hf O O O Hf Hf O Hf O O O O O Hf O O Hf Hf O O O Hf O O O O O Hf O O O Hf Hf O O O O Hf Hf Hf O O O O Gd O O Gd O O O O O O O C C C Gd O O O O Gd O C", "tags": "1110110010101001010011110011100110001110111001110010000001111010000001102221222211111211211112222121222122122211211222111121112111222122112121211111111111111111111111", "positions_angstrom": [[9.56, 8.191, 11.49], [10.008, 4.695, 11.487], [9.621, 7.244, 10.192], [8.092, 8.083, 7.848], [0.213, 2.918, 9.167], [8.307, 7.941, 12.458], [3.524, 4.917, 7.873], [3.116, 3.634, 6.929], [1.698, 9.742, 10.199], [4.098, 6.416, 5.381], [4.096, 3.248, 11.446], [0.769, 2.7, 5.952], [0.646, 9.922, 11.371], [2.774, 8.664, 6.351], [2.64, 6.227, 7.514], [7.625, 1.429, 9.807], [5.498, 5.743, 6.013], [0.255, 4.313, 10.068], [1.29, 6.825, 5.425], [4.812, 10.078, 5.945], [3.932, 8.459, 10.573], [4.431, 4.65, 10.686], [0.029, 5.746, 12.584], [3.7, 0.595, 10.901], [6.309, 0.128, 6.139], [5.06, 5.32, 7.52], [5.539, 7.989, 12.614], [4.175, 5.965, 11.549], [3.415, 4.634, 9.432], [6.863, 2.955, 7.583], [2.055, 2.389, 6.908], [5.163, 2.029, 9.342], [2.985, 7.707, 13.043], [10.346, 6.828, 7.766], [1.585, 2.335, 8.466], [8.13, 5.674, 8.861], [0.668, 0.744, 12.31], [7.309, 0.769, 11.265], [5.977, 1.492, 11.836], [6.619, 6.899, 5.957], [9.977, 1.773, 11.842], [9.64, 9.685, 10.78], [6.824, 7.047, 10.581], [3.594, 10.123, 8.38], [2.75, 7.057, 6.12], [8.385, 4.877, 11.297], [6.0, 4.601, 10.234], [6.938, 9.694, 11.127], [6.418, 1.572, 5.38], [9.166, 7.465, 5.525], [8.531, 1.188, 12.237], [3.431, 10.082, 6.774], [10.021, 4.987, 6.015], [7.791, 7.989, 6.24], [2.642, 0.963, 6.41], [6.151, 4.342, 5.406], [6.517, 0.387, 7.724], [4.098, 7.539, 11.949], [0.474, 8.519, 12.309], [3.304, 9.829, 9.958], [4.709, 1.853, 10.898], [9.66, 3.036, 7.935], [7.314, 5.524, 10.252], [9.029, 7.041, 8.687], [10.364, 6.546, 6.155], [6.956, 3.012, 5.949], [6.589, 1.735, 8.61], [8.534, 3.008, 5.553], [9.867, 3.431, 6.36], [10.228, 1.827, 10.243], [6.855, 8.195, 11.731], [7.341, 9.453, 5.687], [6.033, 7.385, 24.614], [8.425, 9.134, 22.607], [3.225, 0.384, 24.561], [5.355, 5.734, 19.957], [5.704, 2.135, 22.803], [9.842, 0.381, 23.092], [6.032, 0.385, 24.614], [3.176, 9.136, 22.604], [8.494, 5.75, 20.402], [1.808, 3.016, 20.154], [9.736, 4.022, 20.902], [3.67, 2.261, 20.361], [2.499, 5.633, 17.096], [7.176, 9.134, 24.191], [2.247, 10.028, 14.267], [10.481, 2.266, 20.296], [4.591, 7.385, 23.087], [8.031, 8.228, 16.795], [3.569, 9.088, 20.478], [9.84, 7.264, 20.922], [5.919, 6.723, 18.152], [5.704, 5.634, 22.802], [3.175, 2.136, 22.605], [0.783, 0.381, 24.617], [3.175, 5.638, 22.605], [1.839, 0.562, 16.765], [8.473, 3.886, 24.566], [7.338, 5.449, 17.145], [1.928, 5.632, 24.192], [6.032, 3.886, 24.616], [0.453, 9.133, 22.804], [9.825, 8.359, 15.49], [7.178, 5.634, 24.192], [1.928, 2.132, 24.192], [0.099, 8.788, 18.362], [7.177, 2.134, 24.192], [0.783, 3.883, 24.62], [3.224, 3.884, 24.56], [4.579, 2.263, 18.701], [1.89, 7.849, 20.503], [8.425, 2.136, 22.608], [0.959, 2.324, 16.923], [6.136, 6.104, 15.512], [3.225, 7.385, 24.563], [9.84, 7.382, 23.092], [4.592, 3.886, 23.088], [4.362, 0.403, 20.955], [8.804, 6.242, 18.473], [4.533, 3.995, 20.936], [10.159, 6.99, 17.151], [0.453, 5.632, 22.805], [7.969, 9.553, 14.969], [1.862, 7.851, 16.602], [8.93, 5.74, 15.988], [0.452, 2.133, 22.807], [5.952, 8.615, 17.607], [7.582, 0.852, 19.731], [1.95, 10.208, 19.698], [0.784, 7.382, 24.617], [1.929, 9.131, 24.191], [9.841, 3.882, 23.093], [6.648, 0.152, 17.828], [8.474, 7.385, 24.567], [8.474, 0.383, 24.565], [10.119, 2.248, 18.406], [0.239, 9.012, 20.341], [4.592, 0.386, 23.089], [2.047, 9.45, 17.763], [5.703, 9.135, 22.801], [10.132, 0.372, 20.946], [8.425, 5.636, 22.607], [7.152, 3.603, 16.701], [6.641, 2.466, 18.367], [4.048, 9.056, 18.408], [2.307, 3.717, 16.981], [1.912, 5.668, 20.418], [0.013, 2.72, 15.338], [0.95, 5.838, 15.544], [4.431, 7.336, 20.936], [0.939, 5.926, 18.375], [3.927, 6.112, 15.634], [5.051, 8.019, 15.857], [3.509, 5.653, 18.898], [8.553, 8.777, 15.678], [5.045, 6.732, 15.646], [2.696, 0.587, 14.131], [9.992, 4.562, 14.532], [3.154, 1.638, 13.992], [10.113, 3.284, 12.424], [6.959, 9.193, 19.441], [6.974, 4.51, 19.279], [1.365, 7.666, 14.323], [6.896, 6.699, 20.711], [7.107, 10.404, 19.07]]}, "structure_after_r2SCAN": {"cell_angstrom": [10.5, 10.5, 30.0], "elements": "Si Si O O Si O Si O O O O O Si O O O Si O O O O Si O O Si O O O O O Si O O O O O O Si O O Si O O O Si O O O O O O Si O Si O O O Si O Si Si O Si Si Si Si Si O Si O Si O O O O Hf O Hf O O Hf O O Hf Hf Hf O Hf Hf O Hf O O O O O O O O Hf Hf O O O Hf Hf O Hf O O O O O Hf O O Hf Hf O O O Hf O O O O O Hf O O O Hf Hf O O O O Hf Hf Hf O O O O Gd O O Gd O O O O O O O C C C Gd O O O O Gd O C", "tags": "1110110010101001010011110011100110001110111001110010000001111010000001102221222211111211211112222121222122122211211222111121112111222122112121211111111111111111111111", "positions_angstrom": [[9.537, 8.242, 11.457], [10.041, 4.715, 11.493], [9.61, 7.271, 10.18], [8.092, 8.083, 7.848], [0.218, 2.928, 9.166], [8.295, 7.968, 12.428], [3.524, 4.917, 7.873], [3.116, 3.634, 6.929], [1.728, 9.728, 10.206], [4.098, 6.416, 5.381], [4.097, 3.221, 11.436], [0.769, 2.7, 5.952], [0.661, 9.934, 11.357], [2.774, 8.664, 6.351], [2.64, 6.227, 7.514], [7.637, 1.444, 9.798], [5.498, 5.743, 6.013], [0.269, 4.325, 10.061], [1.29, 6.825, 5.425], [4.812, 10.078, 5.945], [3.979, 8.414, 10.484], [4.462, 4.615, 10.678], [0.067, 5.755, 12.596], [3.743, 0.545, 10.916], [6.309, 0.128, 6.139], [5.06, 5.32, 7.52], [5.519, 8.013, 12.582], [4.257, 5.935, 11.537], [3.435, 4.626, 9.431], [6.863, 2.955, 7.583], [2.055, 2.389, 6.908], [5.164, 2.009, 9.346], [2.934, 7.67, 12.889], [10.346, 6.828, 7.766], [1.585, 2.335, 8.466], [8.13, 5.674, 8.861], [0.695, 0.756, 12.294], [7.328, 0.772, 11.255], [6.002, 1.496, 11.836], [6.619, 6.899, 5.957], [9.997, 1.778, 11.836], [9.654, 9.726, 10.733], [6.818, 7.035, 10.582], [3.594, 10.123, 8.38], [2.75, 7.057, 6.12], [8.417, 4.906, 11.304], [6.034, 4.556, 10.227], [6.945, 9.701, 11.088], [6.418, 1.572, 5.38], [9.166, 7.465, 5.525], [8.554, 1.184, 12.222], [3.431, 10.082, 6.774], [10.021, 4.987, 6.015], [7.791, 7.989, 6.24], [2.642, 0.963, 6.41], [6.151, 4.342, 5.406], [6.517, 0.387, 7.724], [4.113, 7.515, 11.881], [0.443, 8.538, 12.277], [3.33, 9.802, 9.952], [4.722, 1.825, 10.908], [9.66, 3.036, 7.935], [7.324, 5.516, 10.258], [9.029, 7.041, 8.687], [10.364, 6.546, 6.155], [6.956, 3.012, 5.949], [6.589, 1.735, 8.61], [8.534, 3.008, 5.553], [9.867, 3.431, 6.36], [10.243, 1.833, 10.236], [6.842, 8.209, 11.712], [7.341, 9.453, 5.687], [6.072, 7.401, 24.409], [8.464, 9.15, 22.402], [3.264, 0.4, 24.357], [5.33, 5.753, 19.787], [5.743, 2.151, 22.598], [9.881, 0.397, 22.887], [6.071, 0.401, 24.41], [3.215, 9.152, 22.4], [8.491, 5.744, 20.227], [1.861, 2.898, 19.929], [9.854, 4.07, 20.707], [3.755, 2.276, 20.167], [2.431, 5.553, 17.005], [7.216, 9.15, 23.987], [2.267, 9.887, 14.191], [10.525, 2.26, 20.159], [4.63, 7.401, 22.883], [7.939, 8.275, 16.633], [3.575, 9.094, 20.296], [9.881, 7.233, 20.729], [5.855, 6.735, 17.989], [5.743, 5.65, 22.597], [3.214, 2.152, 22.4], [0.822, 0.398, 24.413], [3.214, 5.654, 22.4], [1.791, 0.478, 16.609], [8.512, 3.902, 24.361], [7.306, 5.494, 17.014], [1.968, 5.648, 23.988], [6.072, 3.902, 24.411], [0.492, 9.149, 22.6], [9.798, 8.387, 15.39], [7.217, 5.65, 23.988], [1.967, 2.148, 23.988], [0.08, 8.751, 18.228], [7.216, 2.15, 23.988], [0.822, 3.899, 24.416], [3.263, 3.901, 24.356], [4.652, 2.306, 18.498], [1.903, 7.855, 20.356], [8.464, 2.152, 22.403], [0.94, 2.24, 16.815], [6.002, 6.011, 15.406], [3.264, 7.401, 24.359], [9.88, 7.398, 22.888], [4.631, 3.902, 22.883], [4.376, 0.408, 20.752], [8.76, 6.279, 18.316], [4.601, 3.993, 20.761], [10.126, 7.0, 17.026], [0.492, 5.649, 22.601], [7.961, 9.597, 14.795], [1.8, 7.754, 16.489], [8.832, 5.893, 15.831], [0.491, 2.149, 22.603], [5.88, 8.612, 17.404], [7.541, 0.783, 19.556], [1.937, 10.166, 19.511], [0.824, 7.398, 24.412], [1.969, 9.147, 23.987], [9.88, 3.898, 22.888], [6.584, 0.113, 17.638], [8.513, 7.401, 24.362], [8.513, 0.399, 24.36], [10.094, 2.228, 18.284], [0.254, 9.015, 20.194], [4.631, 0.402, 22.885], [2.011, 9.376, 17.61], [5.742, 9.152, 22.597], [10.157, 0.376, 20.77], [8.464, 5.653, 22.403], [7.351, 3.655, 16.458], [6.735, 2.452, 18.102], [4.0, 9.032, 18.214], [2.26, 3.646, 16.856], [1.755, 5.662, 20.306], [-0.045, 2.591, 15.252], [0.838, 5.715, 15.502], [4.466, 7.37, 20.741], [0.871, 5.882, 18.24], [3.782, 6.085, 15.461], [4.969, 7.971, 15.673], [3.453, 5.624, 18.766], [8.52, 8.81, 15.533], [4.924, 6.679, 15.494], [2.669, 0.485, 14.208], [9.798, 4.456, 14.551], [3.099, 1.561, 14.182], [10.116, 3.291, 12.397], [6.794, 9.151, 19.282], [6.964, 4.526, 19.066], [1.311, 7.486, 14.201], [6.902, 6.677, 20.525], [7.015, 10.354, 18.901]]}, "run_times": ["melt and quench of 2 cells with the learned potential PET-MAD, 64 runs (166 atoms): 3,452 to 7,091 s each on 4 vCPUs (AMD EPYC).", "r²SCAN relaxation in VASP, 126 runs (166 atoms): 1,033 to 8,499 s each on 16 vCPUs (AMD EPYC, Intel Xeon).", "HSE06 single point in VASP, 4 runs (166 atoms): 1,476 to 3,916 s each on 16 vCPUs (AMD EPYC)."]}